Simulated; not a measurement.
{"formula": "BiSI", "space_group": "Pnma", "property": "band gap", "method": {"name": "HSE06, without phonons or spin–orbit coupling, but for the values that name the coupling", "program": "our DFT code", "known_error": "In our tests on 56 compounds of Tl, Pb or Bi, HSE06 without spin–orbit coupling missed the measured gap by 0.5 eV on average, and was usually too wide."}, "notes": ["HSE06's band edges were sought on its k-mesh, at points where the ground state's bands lie at or near their edges, and where its own levels pointed to a narrower gap. So a place that symmetry doesn't fix is usually taken from those bands, and is only rough.", "The change that spin–orbit coupling makes to the gap is from HSE06 made self-consistent with it.", "In our tests on 16 gaps under 4 eV, HSE06 with the coupling was 0.2 eV narrower than measured on average, and it can be 1 eV narrower in an ionic crystal.", "Coordinates of k are in the reciprocal axes of the conventional cell."], "caution": "The crystal's structure or ground state is in some doubt; see the notes after the results.", "structure": {"cell": {"a": 8.578, "b": 4.174, "c": 10.357}, "sites": [["Bi", "4c", 0.1298, 0.25, 0.1232], ["S", "4c", 0.3409, 0.25, 0.4521], ["I", "4c", 0.5094, 0.25, 0.8287]], "relaxed_in": "r²SCAN+rVV10", "starting_structure": "a measured one from the Crystallography Open Database"}, "values": {"band_gap_eV": 2.48, "gap_type": "indirect, but nearly direct", "valence_top_at": "near k = (0, 0, 0.41)", "conduction_bottom_at": "near k = (0.25, 0, 0.42)", "least_direct_gap_eV": 2.5, "least_direct_gap_at": "near k = (0.21, 0, 0.4)", "band_gap_with_spin_orbit_eV": 1.67, "least_direct_gap_with_spin_orbit_eV": 1.69}, "measured": ["The measured band gap is 1.59 eV, at an unstated temperature, by optical measurement, on a single crystal, taken here to be of the form with space group Pnma (quoted by Ran et al., arXiv:1808.07618, 2018).", "A measured gap includes the effects of vibrations and of spin–orbit coupling, which usually narrow it, and an optical one is lower again by the exciton's binding. Where the gap is indirect, a value that isn't said to be direct or indirect may be the lowest direct gap.", "Measured: band gap 1.63 eV (band-edge photoluminescence peak at room temperature).", "Measured: band gap 1.59 eV.", "Measured: band gap 1.5 eV (powder, room-temperature diffuse reflectance).", "Measured: smallest direct gap 1.63 eV (room-temperature photoluminescence peak)."], "ground_state": {"method": "r²SCAN+rVV10", "program": "our DFT code", "energy_above_hull_meV_per_atom": 0, "band_gap_eV": 2.07, "band_gap_with_spin_orbit_eV": 1.33, "magnetic_order": "none"}, "repeats": [{"of": "relaxation and ground state", "report": ["VASP relaxed BiSI again in r²SCAN+rVV10, from our DFT code's structure but with its own starting spins, with VASP's own PAW files and energies of the elements. Our DFT code's values are in brackets.", "It has space group Pnma, with a = 8.582 Å (8.578 Å), b = 4.177 Å (4.174 Å), c = 10.389 Å (10.357 Å), and no atom shifted by more than 0.007 Å within the cell.", "Formation energy: −0.498 eV per atom (−0.502).", "Volume: 31.04 Å³ per atom (30.90).", "Gap in HSE06: 2.47 eV (2.48).", "Gap in r²SCAN+rVV10: 2.07 eV (2.07).", "For the gap, VASP ran HSE06 on a coarse k-mesh. Its gap is corrected by the change in our DFT code's from that mesh to the ground state's, which is under 0.01 eV."], "run_times": {"this_calculation": ["The learned potential PET-OMat, finite-difference Hessian to precondition DFT's relaxation, 2 runs (12 atoms): 7 to 10 s each on 4 vCPUs (AMD EPYC).", "Our DFT code, HSE06 single point with band energies (12 atoms, 6 k-points, bands at 3 k-points): 12 s on 16 vCPUs (Intel Xeon)."]}}], "notes_on_the_results": {"notes": ["At their nearest, the two edges' k-points lie 0.18 Å⁻¹ apart.", "The remaining notes are on the crystal's structure and ground state.", "Only estimates put some other structures of this formula higher, so one may still be lower. They rest partly on a stored DFT result in our DFT code's r²SCAN, shifted by a fit to the scale of our DFT code's r²SCAN+rVV10, and partly on a structure that a learned potential relaxed, and DFT didn't."]}, "run_times": {"this_property": ["Our DFT code, HSE06 single point with band energies, 2 runs (12 atoms): 17 s (12 k-points, bands at 4 k-points) and 25 s (32 k-points, bands at 6 k-points) on 16 vCPUs (AMD EPYC).", "Our DFT code, HSE06+SOC single point with band energies (12 atoms, 12 k-points, bands at 4 k-points): 91 s on 32 vCPUs (AMD EPYC).", "Together these used 60 vCPU-minutes."]}}